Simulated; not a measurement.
{"formula": "YAg2", "space_group": "I4/mmm", "property": "relaxed structure and formation energy", "method": {"name": "r²SCAN", "program": "dft", "known_error": "On alloys and other crystals with few anions or none in our tests, it missed measured formation enthalpies by 0.05 eV per atom and volumes by 1.5% on average."}, "notes": ["A learned potential took the relaxation's first steps, and DFT finished it. No distortion of lower symmetry was looked for, except any that an order of spins or orbitals brings, so the crystal may be unstable against one.", "The hull is built from a list of measured and predicted phases of these elements, in the same method. Most of those were relaxed by a learned potential and then loosely by DFT, which in a few left the potential's cell as it was.", "In our tests the cohesive energies of 22 transition metals missed by 0.4 eV per atom on average, and a compound carries its elements' errors in proportion.", "The states at the Fermi level are averaged over about 0.1 eV.", "The formation energy is relative to hcp Y (ferromagnetic in r²SCAN, unlike the real metal; the moments lower it by about 40 meV per atom) and fcc Ag."], "values": {"formation_energy_eV_per_atom": -0.315, "energy_above_hull_meV_per_atom": 0, "cohesive_energy_eV_per_atom": 3.6, "band_gap_eV": 0.0, "states_at_fermi_level_per_eV_per_atom": 0.38, "unenhanced_sommerfeld_coefficient_mJ_per_K2_per_mol_of_atoms": 0.9, "density_g_per_cm3": 7.94, "volume_Å3_per_atom": 21.23, "magnetic_order": "none", "dimensions_of_bonding": 3, "is_polar": false, "nearest_neighbours_Å": {"Ag–Ag": 3.01, "Y–Ag": 3.04}, "neighbours": {"Y": "10 Ag (2 at 3.04 and 8 at 3.06 Å)", "Ag": "5 Ag (4 at 3.01 and 1 at 3.15 Å) and 5 Y (1 at 3.04 and 4 at 3.06 Å)"}, "shortest_distances_of_other_pairs_Å": {"Y–Y": 3.72}, "lowest_mixture_of_other_formulas": [{"formula": "Y7Ag10", "space_group": "Cmce", "share_of_atoms": 0.601, "formation_energy_eV_per_atom": -0.311, "structure_is_by_analogy": true}, {"formula": "Y14Ag51", "space_group": "P-6", "share_of_atoms": 0.399, "formation_energy_eV_per_atom": -0.239, "structure_is_from": "the Materials Project"}], "energy_above_that_mixture_meV_per_atom": -33}, "measured": ["Measured: formation enthalpy -79.8 kJ/mol (high-temperature direct synthesis calorimetry)."], "structure": {"cell": {"a": 3.715, "c": 9.226}, "sites": [["Y", "2a", 0, 0, 0], ["Ag", "4e", 0, 0, 0.3291]], "relaxed_in": "r²SCAN", "before_relaxation": {"source": "a calculated one from the Materials Project", "space_group": "I4/mmm", "cell": {"a": 3.72, "c": 9.217}, "sites": [["Y", "2a", 0, 0, 0], ["Ag", "4e", 0, 0, 0.3293]]}}, "notes_on_the_results": {"notes": ["Learned potentials relaxed some other structures of this formula and put them higher, and DFT didn't calculate them, so one may still be lower. The nearest are in space groups Imma and P6/mmm, and are estimated to lie about 40 and 55 meV per atom higher.", "The relaxed crystal is itself among the listed phases, one from the Materials Project, and the Materials Project or the COD lists a sample in its space group.", "No lower state came from starting with parallel spins."]}, "run_times": {"relaxation_and_ground_state": ["r²SCAN single point, 4 runs (3 atoms): from 2 s (512 k-points, light settings) to 6 s (512 k-points, spin-polarised, light settings) on 4 vCPUs (AMD EPYC), summing to 14 s.", "r²SCAN relaxation (3 atoms, 576 k-points, 4 steps): 6 s on 4 vCPUs (AMD EPYC).", "r²SCAN relaxation (3 atoms, 3,888 k-points, 7 steps): 14 s on 16 vCPUs (AMD EPYC).", "r²SCAN single point with band energies (3 atoms, 864 k-points, bands at 278 k-points): 4 s on 4 vCPUs (AMD EPYC).", "Together these used 5.3 vCPU-minutes."]}}